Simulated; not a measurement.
{"formula": "Sr2ScRhO5", "space_group": "Cmc2_1", "property": "elastic stiffness", "method": {"name": "r²SCAN, from the stresses under strains of about 1% with the atoms relaxed, at 0 K", "program": "dft", "known_error": "In our tests of r²SCAN on semiconductors and insulators without moments, the bulk modulus was typically 6% from the measured one (167 crystals), and the shear modulus 4%, mostly too high (57)."}, "notes": ["The constants are the independent ones, in Voigt's notation, with x along a and y in the plane of a and b.", "The first three moduli are a polycrystal's, as Hill's means of Reuss's and Voigt's bounds, and they give the sound speeds and the Debye temperature. The hydrostatic bulk modulus is a single crystal's, in the limit of zero pressure. The minimum conductivity is Cahill's estimate of what vibrations alone would carry in the same solid fully disordered, at high temperature, and isn't the crystal's.", "An elastically stable crystal can still have unstable vibrations.", "The remaining notes are on the crystal's structure and ground state.", "In our tests on compounds of Rh, Ir, Pd, Pt or Au with oxygen or a halogen, the gap in r²SCAN was typically 30 to 50% narrower than HSE06's, which may itself be too wide."], "caution": "Some of these results are doubtful; see the notes after them.", "structure": {"cell": {"a": 3.411, "b": 13.345, "c": 10.604}, "sites": [["Sr", "4a", 0, 0.1055, 0], ["Sr", "4a", 0, 0.1411, 0.383], ["Sc", "4a", 0, 0.4627, 0.2158], ["Rh", "4a", 0, 0.2182, 0.6567], ["O", "4a", 0, 0.0645, 0.6255], ["O", "4a", 0, 0.2807, 0.0366], ["O", "4a", 0, 0.3063, 0.2752], ["O", "4a", 0, 0.3777, 0.6789], ["O", "4a", 0, 0.4989, 0.3938]], "relaxed_in": "r²SCAN", "starting_structure": "a calculated one from the Alexandria database"}, "values": {"bulk_modulus_GPa": 98.5, "shear_modulus_GPa": 42.8, "young_modulus_GPa": 112, "poisson_ratio": 0.31, "elastically_stable": true, "elastic_constants_GPa": {"C11": 233, "C12": 71.4, "C13": 62.9, "C22": 259, "C23": 79.3, "C33": 88.6, "C44": 52.9, "C55": 19.7, "C66": 52.2}, "density_g_per_cm3": 5.55, "hydrostatic_bulk_modulus_GPa": 85.0, "bulk_modulus_bounds_GPa": [85.0, 112], "shear_modulus_bounds_GPa": [36.3, 49.4], "universal_anisotropy_index": 2.1, "bulk_over_shear_modulus": 2.3, "young_moduli_along_x_y_z_GPa": [187, 187, 56.4], "linear_compressibilities_along_x_y_z_per_TPa": [1.5, 0.44, 9.83], "longitudinal_sound_speed_km_per_s": 5.3, "transverse_sound_speed_km_per_s": 2.78, "mean_sound_speed_km_per_s": 3.11, "debye_temperature_K": 390, "minimum_lattice_thermal_conductivity_W_per_m_K": 1.1}, "ground_state": {"method": "r²SCAN", "program": "dft", "energy_above_hull_meV_per_atom": 117, "magnetic_order": "none"}, "notes_on_the_results": {"notes": ["The crystal is so anisotropic that its polycrystal's shear modulus, and what follows from that, is only a rough guide."]}, "run_times": {"this_property": ["r²SCAN relaxation in a fixed cell for the elastic constants, 7 runs (18 atoms, 96 k-points): from 11 s (2 steps) to 31 s (5 steps) on 16 vCPUs, summing to 2.8 min."]}}